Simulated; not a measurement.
{"material": "amorphous Ta₀.₆Hf₀.₄O₂.₃ on 4H-SiC", "family": "amorphous insulators on GaN and silicon carbide", "design": {"channel": "4H-SiC", "host": "Ta", "guest": "Hf", "share": 0.4, "nitrogen": 0}, "what": "one cell of amorphous Ta₀.₆Hf₀.₄O₂.₃", "formula": "Hf12Ta18O69", "method": "Quenched from the melt with the learned potential PET-MAD, which also gave the vibrations, and relaxed with its cell in r²SCAN (our DFT code). The gap with vibrations is from one snapshot, so its difference from the gap at rest is noisy. A gap is at Γ. It passes over one filled level for every 20 anions, and up to as many empty ones that are spread over fewer than ten atoms. The optical permittivity is from r²SCAN in VASP.", "check_against_measurements": {"summary": "Barriers for holes were compared with 18 photoemission values from three groups, mostly of simple oxides on GaN. A change of insulator within one group's values was 0.63 eV off, against 1.03 eV for predicting no change, but among the metal oxides alone it was hardly better than predicting no change. Barriers for electrons failed the same check (1.6 eV off, no better than no change), and oxynitrides, the interface's own dipole and the other properties are unchecked.", "properties": {"barrier for holes": {"bar": "missed, with an error in a change of 0.63 eV, where 0.5 was allowed and predicting no change gives 1.03", "least_change_taken_as_resolved": "0.65 eV"}}, "failed": {"barrier for electrons": "an error in a change of 1.63 eV, against a bar of 0.50 and 1.60 for predicting no change"}}, "known_limit": "Against 12 measured cases on GaN and SiC, ten of this method's conduction edges were within about 0.8 eV, as often high as low. MgO's was about 3 eV too low, and that of an oxide of Al and Ti 1.5 eV too high. So a change in the barrier for electrons between insulators was no better than predicting none.", "caveats": ["By our own rule, a cell is partly crystallised if its cations' strongest Bragg peak is over half a perfect crystal's. Glassy ones have 0.15 to 0.4 of it, and some lie between.", "The hybrid's gaps of these glasses can miss those of real films by about 2 eV either way. Silica's is 9.9 eV against a measured 8.9 (Afanas'ev and Stesmans, 2000), and MgO's barriers on GaN are 2.3 eV for holes and 0.1 for electrons, against a measured 1.2 and 2.8 (Supardan and colleagues, 2019)."], "quench_ps": 14.1, "partly_crystallised": false, "density_g_cm3": 7.908, "optical_permittivity_zz": 4.193, "gap_ev": {"r2scan": 4.177, "hse06": 5.269, "dielectric_dependent_pbe0": 5.93, "dielectric_dependent_pbe0_with_vibrations": 5.632}, "cations": {"Hf": {"anions_around": 6.333, "median_bond_angstrom": 2.097}, "Ta": {"anions_around": 5.611, "median_bond_angstrom": 1.958}}, "largest_force_left_ev_angstrom": 0.017, "structure_from_learned_potential": {"lattice_angstrom": [[11.138, 0.0, 0.0], [0.0, 11.138, 0.0], [0.0, 0.0, 11.138]], "sites_fractional": [["O", 0.3268, 0.5039, 0.8553], ["Hf", 0.1266, 0.0373, 0.4541], ["Ta", 0.2021, 0.12, 0.7507], ["O", 0.0702, 0.8758, 0.0493], ["O", 0.9384, 0.0376, 0.4472], ["O", 0.7947, 0.8333, 0.8657], ["O", 0.487, 0.7267, 0.159], ["Hf", 0.6528, 0.4947, 0.8064], ["O", 0.9622, 0.423, 0.278], ["O", 0.1816, 0.9438, 0.721], ["Ta", 0.4603, 0.0079, 0.4571], ["O", 0.64, 0.3712, 0.3931], ["O", 0.7823, 0.5538, 0.1671], ["O", 0.5389, 0.9555, 0.593], ["O", 0.3209, 0.2207, 0.6931], ["Ta", 0.1417, 0.7876, 0.6653], ["O", 0.643, 0.0188, 0.8544], ["O", 0.5154, 0.5929, 0.9411], ["Ta", 0.8823, 0.687, 0.8607], ["O", 0.3418, 0.3216, 0.0065], ["O", 0.4828, 0.3623, 0.5584], ["Ta", 0.7707, 0.7044, 0.4428], ["O", 0.2772, 0.0811, 0.8935], ["O", 0.1179, 0.8529, 0.5074], ["Ta", 0.0476, 0.0193, 0.1336], ["O", 0.7822, 0.1479, 0.9728], ["O", 0.1738, 0.1877, 0.3815], ["O", 0.5001, 0.5543, 0.7151], ["Ta", 0.5538, 0.1561, 0.1784], ["O", 0.9465, 0.3989, 0.0261], ["Hf", 0.5917, 0.8623, 0.2355], ["O", 0.4875, 0.0269, 0.2782], ["O", 0.0187, 0.758, 0.7817], ["O", 0.0213, 0.141, 0.0134], ["O", 0.283, 0.5695, 0.1125], ["O", 0.0836, 0.9457, 0.2952], ["O", 0.8637, 0.9941, 0.1511], ["Ta", 0.1611, 0.5168, 0.5034], ["O", 0.534, 0.3501, 0.8324], ["O", 0.7053, 0.1828, 0.2385], ["O", 0.5178, 0.1683, 0.4662], ["Ta", 0.8245, 0.0748, 0.3163], ["Hf", 0.9271, 0.2674, 0.9004], ["O", 0.0486, 0.6448, 0.2016], ["O", 0.4524, 0.833, 0.3758], ["Ta", 0.8849, 0.1112, 0.6058], ["Hf", 0.1621, 0.7166, 0.0565], ["O", 0.749, 0.3418, 0.8734], ["Ta", 0.4045, 0.6763, 0.8111], ["O", 0.201, 0.4205, 0.3646], ["O", 0.5253, 0.7896, 0.795], ["Ta", 0.4774, 0.3768, 0.3852], ["O", 0.8056, 0.9732, 0.6461], ["O", 0.9899, 0.6376, 0.9877], ["Ta", 0.9383, 0.5181, 0.1408], ["O", 0.5453, 0.2012, 0.0151], ["O", 0.6356, 0.1889, 0.6949], ["O", 0.5276, 0.4746, 0.1272], ["O", 0.6593, 0.7014, 0.3174], ["O", 0.0708, 0.6381, 0.5888], ["Ta", 0.3923, 0.4786, 0.0244], ["Hf", 0.6339, 0.625, 0.0914], ["O", 0.7005, 0.4221, 0.643], ["Ta", 0.6552, 0.27, 0.5491], ["O", 0.6043, 0.9981, 0.1031], ["Hf", 0.7479, 0.9592, 0.0026], ["O", 0.7246, 0.9383, 0.3349], ["Ta", 0.0912, 0.307, 0.2913], ["Hf", 0.3921, 0.3907, 0.7203], ["O", 0.2341, 0.7828, 0.2102], ["Hf", 0.6559, 0.8907, 0.7102], ["Hf", 0.0865, 0.7674, 0.3375], ["Ta", 0.8861, 0.4485, 0.6221], ["O", 0.8265, 0.5899, 0.7327], ["O", 0.1502, 0.3212, 0.1426], ["O", 0.8943, 0.1511, 0.7668], ["O", 0.2705, 0.4686, 0.6118], ["Hf", 0.2063, 0.2041, 0.0092], ["O", 0.3034, 0.0176, 0.5001], ["O", 0.294, 0.717, 0.6816], ["Ta", 0.6456, 0.2001, 0.8744], ["O", 0.746, 0.1383, 0.468], ["O", 0.4339, 0.5332, 0.3587], ["O", 0.9699, 0.1667, 0.2577], ["O", 0.9138, 0.7668, 0.3834], ["Hf", 0.3703, 0.6926, 0.2928], ["O", 0.0251, 0.4146, 0.5226], ["O", 0.7058, 0.7654, 0.5846], ["O", 0.8421, 0.2851, 0.5717], ["O", 0.447, 0.2705, 0.2517], ["O", 0.8247, 0.5555, 0.4873], ["O", 0.1176, 0.2389, 0.8417], ["O", 0.2871, 0.7326, 0.9266], ["O", 0.953, 0.3971, 0.7641], ["O", 0.2188, 0.656, 0.4048], ["O", 0.0674, 0.1143, 0.6139], ["O", 0.7018, 0.7993, 0.0924], ["O", 0.7418, 0.5987, 0.9377], ["O", 0.2058, 0.0792, 0.1372]]}, "structure_after_r2scan": {"lattice_angstrom": [[10.878, -0.048, -0.193], [-0.048, 11.296, -0.201], [-0.193, -0.201, 11.12]], "sites_fractional": [["O", 0.3267, 0.5113, 0.8558], ["Hf", 0.122, 0.0336, 0.467], ["Ta", 0.2021, 0.1204, 0.7618], ["O", 0.0692, 0.8736, 0.0305], ["O", 0.932, 0.0389, 0.4418], ["O", 0.8022, 0.833, 0.8654], ["O", 0.486, 0.7228, 0.1488], ["Hf", 0.6558, 0.4925, 0.8136], ["O", 0.0246, 0.4684, 0.2824], ["O", 0.1883, 0.9482, 0.7208], ["Ta", 0.4617, 0.9999, 0.4495], ["O", 0.6162, 0.3605, 0.4009], ["O", 0.801, 0.5393, 0.166], ["O", 0.5431, 0.9541, 0.5892], ["O", 0.3111, 0.2237, 0.6976], ["Ta", 0.145, 0.7901, 0.6666], ["O", 0.6462, 0.019, 0.8457], ["O", 0.5267, 0.5963, 0.9414], ["Ta", 0.8889, 0.6868, 0.8592], ["O", 0.3274, 0.3352, 0.0125], ["O", 0.4628, 0.3606, 0.5576], ["Ta", 0.7697, 0.6918, 0.4319], ["O", 0.2848, 0.0932, 0.9048], ["O", 0.1131, 0.8513, 0.5093], ["Ta", 0.0589, 0.0062, 0.1293], ["O", 0.7809, 0.1495, 0.9765], ["O", 0.1622, 0.1865, 0.4073], ["O", 0.5021, 0.5511, 0.7157], ["Ta", 0.535, 0.1528, 0.1709], ["O", 0.982, 0.3922, 0.0311], ["Hf", 0.585, 0.8665, 0.2187], ["O", 0.4767, 0.0232, 0.2676], ["O", 0.0301, 0.7587, 0.7852], ["O", 0.0189, 0.1358, 0.0265], ["O", 0.2843, 0.5759, 0.115], ["O", 0.0838, 0.9492, 0.2951], ["O", 0.8699, 0.0053, 0.1584], ["Ta", 0.1609, 0.5196, 0.5], ["O", 0.5268, 0.3578, 0.8425], ["O", 0.6869, 0.1808, 0.241], ["O", 0.5035, 0.1615, 0.4664], ["Ta", 0.8137, 0.0784, 0.3155], ["Hf", 0.9225, 0.2646, 0.9089], ["O", 0.0414, 0.6744, 0.1855], ["O", 0.462, 0.8296, 0.3669], ["Ta", 0.874, 0.1093, 0.6053], ["Hf", 0.1723, 0.7218, 0.0491], ["O", 0.7473, 0.3444, 0.8864], ["Ta", 0.4152, 0.6767, 0.8109], ["O", 0.251, 0.4004, 0.3942], ["O", 0.5404, 0.7856, 0.7935], ["Ta", 0.4378, 0.3799, 0.3843], ["O", 0.8173, 0.9646, 0.6478], ["O", 0.009, 0.6257, 0.9762], ["Ta", 0.962, 0.5241, 0.1347], ["O", 0.5349, 0.1963, 0.0066], ["O", 0.6174, 0.1984, 0.6963], ["O", 0.537, 0.4774, 0.1212], ["O", 0.6653, 0.6931, 0.2929], ["O", 0.072, 0.6399, 0.5831], ["Ta", 0.3946, 0.4852, 0.021], ["Hf", 0.6491, 0.6255, 0.1005], ["O", 0.6997, 0.4183, 0.6486], ["Ta", 0.6405, 0.2693, 0.5407], ["O", 0.5957, 0.9969, 0.0907], ["Hf", 0.7447, 0.9626, 0.9971], ["O", 0.7168, 0.939, 0.328], ["Ta", 0.0807, 0.306, 0.3226], ["Hf", 0.3858, 0.3918, 0.7196], ["O", 0.2391, 0.7899, 0.2099], ["Hf", 0.6618, 0.8851, 0.702], ["Hf", 0.09, 0.7712, 0.3355], ["Ta", 0.8817, 0.442, 0.6179], ["O", 0.8305, 0.5926, 0.728], ["O", 0.156, 0.2902, 0.1821], ["O", 0.8688, 0.1658, 0.7632], ["O", 0.2597, 0.4845, 0.626], ["Hf", 0.2013, 0.207, 0.0244], ["O", 0.3028, 0.001, 0.4915], ["O", 0.3006, 0.7236, 0.6815], ["Ta", 0.6403, 0.2017, 0.8709], ["O", 0.7302, 0.125, 0.4758], ["O", 0.445, 0.5375, 0.3524], ["O", 0.9374, 0.2116, 0.2914], ["O", 0.9151, 0.7569, 0.3834], ["Hf", 0.375, 0.6879, 0.2838], ["O", 0.0285, 0.4063, 0.5068], ["O", 0.7046, 0.7621, 0.5689], ["O", 0.8345, 0.2838, 0.5587], ["O", 0.4339, 0.2701, 0.2456], ["O", 0.8196, 0.546, 0.481], ["O", 0.108, 0.2318, 0.8533], ["O", 0.3019, 0.7376, 0.9281], ["O", 0.9488, 0.3939, 0.7601], ["O", 0.2174, 0.6482, 0.3924], ["O", 0.0573, 0.111, 0.6252], ["O", 0.7048, 0.804, 0.086], ["O", 0.7575, 0.5999, 0.9421], ["O", 0.2184, 0.0672, 0.1329]]}, "run_times": ["r²SCAN and HSE06 on the channel's crystal in our DFT code (8 atoms): 8 s on 16 vCPUs (Intel Xeon).", "melt, quench and vibrations of the glass with PET-MAD, 6 runs (99 atoms): 2,014 to 2,420 s each on 4 vCPUs (AMD EPYC).", "r²SCAN relaxation of the glass in our DFT code, 6 runs (99 atoms): 110 to 450 s each on 16 vCPUs (AMD EPYC, Intel Xeon).", "levels of the glass in our DFT code, once with HSE06 and twice with dielectric-dependent PBE0, 6 runs (99 atoms): 310 to 580 s each on 16 vCPUs (AMD EPYC, Intel Xeon).", "melt and quench of the insulator on the channel with PET-MAD, 10 runs (279 atoms): 1,137 to 3,322 s each on 16 vCPUs (AMD EPYC, Intel Xeon).", "r²SCAN relaxation of the stack in our DFT code, 10 runs (375 atoms): 276 to 710 s each on 16 vCPUs (AMD EPYC, Intel Xeon)."]}